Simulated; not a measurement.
{"formula": "ThNF", "space_group": "R-3m", "property": "Seebeck coefficient against doping and temperature", "of": {"carriers": "holes"}, "method": {"name": "Boltzmann equation at a constant relaxation time, on r²SCAN's bands with spin–orbit coupling", "program": "The DFT code and BoltzTraP2 26.3.1", "known_error": "In our only tests with gaps over 1 eV in r²SCAN, on three oxides and TiCoSb, whose gaps reach 2.2 eV, it fell short of all 14 measured coefficients, typically by a third."}, "notes": ["BoltzTraP2 interpolated the bands from 118 k-points that symmetry leaves distinct, and misses further points near the edges by about 1 meV.", "Each mass is that of one parabolic band with as many holes and the same conductivity or Seebeck coefficient.", "While one sign of carrier conducts, the coefficient depends on how the relaxation time changes with energy, and not on its length. The second set of values has scattering in proportion to the density of states, which in doped crystals missed measurements by more, nearly always falling short, and sometimes had the wrong sign.", "The highest power factor is sought among the dopings of 10¹⁷ to 10²¹ per cm³ that give the coefficient the carriers' own sign, and leave the Fermi level within 0.5 eV of the gap.", "Doping only moves the Fermi level in the static crystal's bands, which is crude at 10²¹ per cm³. Phonon drag and polarons are left out, and whether the crystal can be so doped or so heated isn't calculated.", "The remaining notes are on the crystal's structure and ground state.", "The gap in r²SCAN is typically 20 to 30% too narrow, by our tests."], "caution": "Some of these results are doubtful; see the notes after them.", "values": {"net_doping_per_cm3": [1e+18, 1e+19, 1e+20, 1e+21], "seebeck_coefficient_microvolt_per_K": {"300 K": [644, 446, 248, 65], "600 K": [703, 505, 307, 113], "900 K": [738, 540, 341, 146]}, "seebeck_coefficient_with_scattering_by_density_of_states_microvolt_per_K": {"300 K": [640, 442, 244, 62], "600 K": [699, 501, 302, 108], "900 K": [732, 534, 335, 139]}, "seebeck_coefficient_by_axis_microvolt_per_K": {"a": {"300 K": [644, 446, 248, 65], "600 K": [703, 505, 307, 113], "900 K": [738, 540, 341, 146]}, "c": {"300 K": [697, 499, 300, 106], "600 K": [768, 570, 371, 167], "900 K": [806, 609, 410, 207]}}, "conductivity_over_relaxation_time_1e18_per_ohm_m_s": {"300 K": [0.025, 0.25, 2.5, 24], "600 K": [0.024, 0.24, 2.4, 24], "900 K": [0.024, 0.24, 2.4, 23]}, "conductivity_over_relaxation_time_by_axis_1e18_per_ohm_m_s": {"a": {"300 K": [0.037, 0.37, 3.7, 36], "600 K": [0.037, 0.37, 3.7, 36], "900 K": [0.036, 0.36, 3.6, 35]}, "c": {"300 K": [6.2e-06, 6.3e-05, 0.00067, 0.012], "600 K": [9.9e-06, 0.0001, 0.001, 0.014], "900 K": [1.3e-05, 0.00013, 0.0014, 0.017]}}, "fermi_level_below_the_valence_band_top_eV": {"300 K": [-0.14, -0.08, -0.02, 0.11], "600 K": [-0.32, -0.2, -0.08, 0.1], "900 K": [-0.51, -0.33, -0.15, 0.08]}, "conductivity_mass_in_electron_masses": {"300 K": [1.1, 1.1, 1.1, 1.2], "600 K": [1.2, 1.2, 1.2, 1.2], "900 K": [1.2, 1.2, 1.2, 1.2]}, "seebeck_mass_in_electron_masses": {"300 K": [3.2, 3.2, 3.1, 2.2], "600 K": [2.5, 2.5, 2.5, 2.1], "900 K": [2.2, 2.2, 2.2, 1.9]}, "highest_power_factor_over_relaxation_time_1e10_W_per_m_K2_s": {"300 K": 18, "600 K": 35, "900 K": 51}, "doping_at_that_power_factor_per_cm3": {"300 K": 3e+20, "600 K": 5e+20, "900 K": 7e+20}, "seebeck_coefficient_at_that_power_factor_microvolt_per_K": {"300 K": 169, "600 K": 169, "900 K": 171}, "gap_of_these_bands_eV": 2.56}, "structure": {"cell": {"a": 4.008, "c": 20.323}, "sites": [["Th", "6c", 0, 0, 0.2387], ["N", "6c", 0, 0, 0.1223], ["F", "6c", 0, 0, 0.3681]], "relaxed_in": "r²SCAN", "starting_structure": "a calculated one from the Materials Project"}, "ground_state": {"method": "r²SCAN", "program": "dft", "energy_above_hull_meV_per_atom": 0, "magnetic_order": "none"}, "notes_on_the_results": {"notes": ["The bands have a gap of 2.56 eV, against a gap of 2.58 eV without spin–orbit coupling. r²SCAN puts empty f bands too low and filled ones too high, so these results would be unreliable if the narrow f bands of Th lay near a band edge, which this calculation doesn't tell.", "Within 0.3 eV of their top, the valence bands have maxima at a point near k = (0.33, 0.33, 0) (2 valleys). Here k is in the reciprocal axes of the conventional cell. Valleys with a barrier of under 15 meV between them count as one.", "The values without an axis are for grains of all orientations side by side. It can conduct under 5% as well along c as it does at best, so the coefficient there is of little use."]}, "run_times": {"this_property": ["r²SCAN+SOC single point with band energies, 2 runs (6 atoms, 108 k-points): 7 s (bands at 84 k-points) and 8 s (bands at 58 k-points) on 16 vCPUs (AMD EPYC).", "BoltzTraP2, band interpolation and Boltzmann transport (6 atoms, 5 bands, 118 irreducible k-points): 5 s on 4 vCPUs (AMD EPYC).", "BoltzTraP2, band interpolation and search for valleys (6 atoms, 5 bands, 118 irreducible k-points): 3 s on 4 vCPUs (AMD EPYC).", "Together these used 4.5 vCPU-minutes."]}}